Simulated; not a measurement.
{"formula": "Nb5AlP2", "space_group": "I4/mcm", "property": "electron–phonon coupling and superconductivity", "method": {"name": "Harmonic phonons and their coupling to the electrons by linear response in r²SCAN, without spin–orbit coupling, and then the isotropic Eliashberg equations, with an assumed μ* of 0.13, the conventional value (arXiv:cond-mat/9604124), which we take at the phonons' root mean square energy", "program": "dft", "known_error": "In our tests on 39 superconductors it gave 0.3 to 5.5 times the measured transition temperature, and typically 1.3 times, on 20 its λ was typically 1.5 times the value inferred from experiment, and a few metals that hardly superconduct, or don't, got transitions of up to 12 K."}, "notes": ["The mesh of phonons stands for a supercell 12 Å wide. The electrons' smearing of 0.4 eV, with which the phonons were calculated, can hide a weak charge-density wave. For the sums over the Fermi surface, the phonons and their coupling were interpolated onto a much denser mesh.", "Our own script gets the gap at 0 K, which is Δ and not 2Δ, from the isotropic transition by Mitrović's fit, the coherence length from that gap, and the penetration depth from λ and the plasma energy, as means over directions for a crystal without defects."], "structure": {"cell": {"a": 6.629, "c": 11.722}, "sites": [["Nb", "4c", 0, 0, 0], ["Nb", "16l", 0.1591, 0.6591, 0.1434], ["Al", "4a", 0, 0, 0.25], ["P", "8h", 0.3624, 0.8624, 0]], "relaxed_in": "r²SCAN", "starting_structure": "a guess, made by putting other elements into another crystal's structure, and relaxing or resizing it with learned potentials"}, "values": {"electron_phonon_coupling_lambda": 0.5, "lambda_by_the_element_that_moves": {"Nb": 0.4, "Al": 0.02, "P": 0.07}, "three_lowest_branches_share_of_lambda_percent": 7, "most_strongly_coupled_share_of_the_zone_that_gives_half_of_lambda_percent": 47, "superconducting_temperature_K": 1.7, "superconducting_temperature_at_other_mu_star_K": {"0.10": 2.9, "0.16": 0.85}, "superconducting_temperature_anisotropic_K": 1.8, "superconducting_temperature_by_mcmillans_formula_K": 1.9, "superconducting_temperature_by_allen_and_dynes_formula_K": 1.9, "superconducting_gap_meV": 0.26, "gap_spread_percent": 33, "london_penetration_depth_nm": 60, "coherence_length_nm": 250, "sommerfeld_coefficient_with_phonon_enhancement_mJ_per_K2_per_mol_of_formula_units": 13, "states_of_both_spins_at_fermi_level_per_eV_per_atom": 0.47, "plasma_energy_eV": 4.0, "root_mean_square_fermi_speed_1e6_m_per_s": 0.46, "coupling_weighted_logarithmic_mean_phonon_energy_meV": 22, "coupling_weighted_root_mean_square_phonon_energy_meV": 25, "lambda_times_mean_square_phonon_energy_meV2": 320, "phonon_energy_below_which_half_of_lambda_lies_meV": 22, "highest_phonon_energy_meV": 52}, "ground_state": {"method": "r²SCAN", "program": "dft", "energy_above_hull_meV_per_atom": 17, "magnetic_order": "none"}, "notes_on_the_results": {"notes": ["The anisotropic transition temperature is from equations that let the gap vary over the Fermi surface, and follow the density of states away from the Fermi level. At a quarter of that temperature, the middle 90% of the states at the Fermi level have gaps of 0.22 to 0.31 meV, a spread of 33% of their mean.", "With an eighth of the points on the mesh for the Fermi surface, λ comes out within 1%, and the transition within 0.1 K. The full mesh's density of states is within 3% of the converged one. The phonons' own mesh wasn't refined. The phonons were calculated directly at none of the wavevectors that would double the primitive cell, so an instability there could be missed."]}, "run_times": {"this_property": ["r²SCAN single point (16 atoms, 32 k-points): 4 s on 4 vCPUs (Intel Xeon).", "r²SCAN single point (16 atoms, 432 k-points): 8 s on 16 vCPUs (Intel Xeon).", "r²SCAN relaxation (16 atoms, 144 k-points, 3 steps): 6 s on 16 vCPUs (Intel Xeon).", "r²SCAN DFPT electron–phonon coupling with its ground state, Boltzmann resistivity and Eliashberg equations (16 atoms, 243 k-points, 9-point q-mesh, 4,608-point fine k- and q-mesh): 1.8 h on 60 vCPUs (Intel Xeon).", "Together these used 109 vCPU-hours."]}}